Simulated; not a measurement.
{"formula": "MnSiN2", "space_group": "Pna2_1", "property": "band gap and magnetic moments under pressure", "method": {"name": "r²SCAN, from cells of slightly less and more volume with the shape and atoms relaxed, at 0 K", "program": "dft", "known_error": "In our tests of r²SCAN on nine mostly stiff crystals without moments, the gap's dE/d ln V was on average 1.0 eV from the measured one and its dE/dP 7 meV per GPa, though a soft crystal's error per GPa can be many times that, and those tests say nothing of a magnet's slopes."}, "notes": ["The remaining notes are on the crystal's structure and ground state.", "A real form can lie above another if it is made at high pressure or temperature. DFT can also misrank two forms, as r²SCAN puts rutile above anatase, and hcp Co above bcc.", "r²SCAN can choose the wrong magnetic order, or give one to a crystal that really has none."], "caution": "The crystal's structure or ground state is in some doubt; see the notes after the results.", "values": {"gap_slope_with_pressure_meV_per_GPa": -13.0, "gap_slope_with_log_volume_eV": 2.51, "least_direct_gap_slope_with_log_volume_eV": 2.48, "log_moment_slope_with_log_volume": 0.3, "hydrostatic_bulk_modulus_GPa": 193}, "structure": {"cell": {"a": 5.234, "b": 6.446, "c": 5.074}, "sites": [["Mn", "4a", 0.077, 0.1252, 0], ["Si", "4a", 0.0692, 0.6249, 0.0028], ["N", "4a", 0.0511, 0.5926, 0.3441], ["N", "4a", 0.1112, 0.1579, 0.413]], "relaxed_in": "r²SCAN", "starting_structure": "a measured one from the Crystallography Open Database"}, "ground_state": {"method": "r²SCAN", "program": "dft", "energy_above_hull_meV_per_atom": 7, "band_gap_eV": 2.48, "magnetic_order": "antiferromagnetic"}, "notes_on_the_results": {"notes": ["With 2% less and more volume (steps of 0.02 in ln V), and the shape and atoms relaxed, in the same magnetic order, the pressure changes by +4.01 and −3.70 GPa, which is a bulk modulus of 193 GPa. Each 1% of volume changes a by 0.38%, b by 0.33% and c by 0.29%.", "The r²SCAN gap changes by −52 meV when squeezed and by +49 meV when stretched, so dE/d ln V is 2.51 eV and dE/dP is −13.0 meV per GPa.", "The least direct gap changes by −52 meV when squeezed and by +47 meV when stretched, so its dE/d ln V is 2.48 eV and its dE/dP is −12.9 meV per GPa.", "The integral of the spin density's size, which is 1.15 μB per atom, changes by −0.61% when squeezed and by +0.58% when stretched, so d ln m/d ln V is 0.30.", "The remaining notes are on the crystal's structure and ground state.", "The crystal lies 7 meV per atom above another structure of this formula, one from our own calculations in space group I-42d.", "Without a U, the gap in r²SCAN of a compound with moments on an open d shell can be several times too narrow."]}, "run_times": {"this_property": ["r²SCAN relaxation in a fixed cell, 6 runs (16 atoms, 200 k-points, spin-polarised): from 19 s (2 steps) to 45 s (5 steps) on 16 vCPUs (AMD EPYC), summing to 3.2 min.", "r²SCAN single point with band energies, 3 runs (16 atoms, 200 k-points, spin-polarised): from 15 s (bands at 57 k-points) to 20 s (bands at 77 k-points) on 16 vCPUs (AMD EPYC), summing to 54 s.", "Together these used 65 vCPU-minutes."]}}